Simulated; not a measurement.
{"formula": "Nb2Ru3In", "space_group": "P4/mmm", "property": "magnetic ground state among collinear orders", "method": {"name": "r²SCAN", "program": "dft", "known_error": "On metals with no moment on V to Ni or in an f shell in our tests, it told rightly whether a magnet has a net moment or is an antiferromagnet in 4 of 7, gave moments to 7 of 18 that have no magnetic order, and made weak magnets' moments several times too large. Its competing phases and elements may have used any of our builds. Put on one zero, their energies agreed within 0.13 meV per atom in nine of ten, but about one magnetic run in fifty ended in another state."}, "notes": ["The moments are spins alone, and a site's is that within a sphere whose radius is about 0.4 of its atom's shortest bond.", "A label such as Ru1 counts that element's sites, in the structure's order."], "caution": "Some of these results are doubtful; see the notes after them.", "structure": {"cell": {"a": 3.185, "c": 9.479}, "sites": [["Nb", "2g", 0, 0, 0.1657], ["Ru", "1c", 0.5, 0.5, 0], ["Ru", "2h", 0.5, 0.5, 0.3192], ["In", "1b", 0, 0, 0.5]], "relaxed_in": "r²SCAN", "starting_structure": "a calculated one from the Alexandria database"}, "values": {"magnetic_order": "antiferromagnetic", "kind_of_order_is_decided_in_this_method": false, "net_moment_μB_per_formula_unit": 0.0, "site_moments_μB": {"Ru1": [0.37, -0.37], "Ru2": [0.05, -0.05]}, "list_of_orders": [{"order": "the ground state's order (spins opposed in none of the Ru1–Ru1 pairs at 3.18 Å and all at 9.48 Å)", "energy_meV_per_magnetic_atom": -0.4}, {"order": "spins opposed in none of the Ru1–Ru1 pairs at 3.18 Å and half at 9.48 Å", "energy_meV_per_magnetic_atom": -0.2}, {"order": "parallel spins", "energy_meV_per_magnetic_atom": 0}, {"order": "spins opposed in half of the Ru1–Ru1 pairs at 3.18 Å and none at 9.48 Å (0.2 μB on Ru)", "energy_meV_per_magnetic_atom": 11.5}]}, "ground_state": {"method": "r²SCAN", "program": "dft", "energy_above_hull_meV_per_atom": 45}, "notes_on_the_results": {"notes": ["By their coarse meshes of k-points, the list's energies can be several meV off.", "The magnetic order is undecided, since the lowest states are too close to rank with confidence. One of them has a net moment of 0.4 μB per formula unit, and the values are for another. Spins are parallel out to 9.01 Å, and opposed in all of the Ru1–Ru1 pairs at 9.48 Å and in none at 9.56 Å. The spins form alternating (001) layers, 9.5 Å apart. DFT often gives a metal weak moments that the real one lacks, so this one's may not be real.", "This is the lowest state found from nine collinear starts. The list's distances and energies, per magnetic atom, are from rougher runs with fewer k-points, on the structure relaxed from parallel spins. With the two compared states relaxed and with the full k-points, this state lies 0.8 meV per magnetic atom below parallel spins. The list leaves out the state without moments, which lies at +14.3. The atoms that count as magnetic here are 1/3 of the Ru.", "The ground state leaves out spin–orbit coupling, which is strong on Ru, and can change or remove the moments, and with them the order and any gap."]}}